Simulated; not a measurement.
{"formula": "YCoIr", "space_group": "Imma", "property": "orbital make-up of the electronic states", "method": {"name": "r²SCAN, with Löwdin's projections of the states", "program": "our DFT code", "known_error": "In our tests on 61 crystals, our DFT code and VASP agreed within 0.05 eV on a centre and 1 point on a share nine times in ten, but another choice of orbitals often changes a share by 10 to 60% of itself, and typically moves a centre by 0.1 eV, or by 0.3 for an early metal's d and 0.7 for a metal's p."}, "notes": ["Our DFT code projects the states on free atoms' orbitals, made orthogonal by Löwdin's method, and our own script averages over energy, so counts and shares are approximate.", "A shell's centre is the mean energy of the middle 80% of its filled states, over all its element's atoms, and its marks are the means around their 10% and 90% points. Its count includes its share of the bonds, so a formally empty shell has one too.", "Energies are from the Fermi level, and states are counted down to −12 eV, or −17 for Y 4d. A shell may have gaps between its marks, so its centre is a mean and needn't be a level. Weight in a distant band can pull a mark far out, and the centre too.", "Densities of states are of both spins, and are converged to about 5%, except beside narrow peaks and in dips. Those at the Fermi level are averaged over about 0.1 eV, so beside a steep edge they take in its tail.", "The rest of the states lies in shells that aren't named, such as most elements' outer s, or in no orbital, as between the atoms. Most metals' empty p shells aren't projected on, so their neighbours' counts and shares take in part of that weight.", "The d shell of Y is wide enough to take in part of the neighbours' states, so its weight in the filled states and at the Fermi level can be too high.", "These states are calculated without spin–orbit coupling, which would split Ir 5d.", "The remaining notes are on the crystal's structure and ground state.", "r²SCAN puts the magnetic metals Cr, Fe and Co too low in energy beside many of their compounds, so one that has been made can seem unstable, most of all where that element is among its competing phases.", "r²SCAN can give a metal moments that are too large, or that the real one lacks, and can choose the wrong order."], "structure": {"cell": {"a": 5, "b": 5.575, "c": 7.234}, "sites": [["Y", "4e", 0, 0.25, 0.6196], ["Co", "4c", 0.25, 0.25, 0.25], ["Ir", "4a", 0, 0, 0]], "relaxed_in": "r²SCAN", "starting_structure": "a calculated one from the Alexandria database"}, "values": {"filled_shells": {"Y 4d": {"electrons_per_atom": 2.2, "centre_eV": -2.76, "lower_mark_eV": -5.1, "upper_mark_eV": -0.6}, "Co 3d": {"electrons_per_atom": 7.7, "centre_eV": -2.56, "lower_mark_eV": -4.3, "upper_mark_eV": -0.8}, "Ir 5d": {"electrons_per_atom": 8.1, "centre_eV": -2.93, "lower_mark_eV": -4.7, "upper_mark_eV": -1.0}}, "states_at_the_fermi_level_per_eV_per_atom": 0.58, "mean_states_per_eV_per_atom_in_ranges_from_the_fermi_level": {"−1.5 to 0 eV": 0.94, "−0.3 to 0 eV": 0.68, "0 to 0.3 eV": 0.52, "0 to 1.5 eV": 0.75}, "shares_at_the_fermi_level_percent": {"Co 3d": 47, "Ir 5d": 25, "Y 4d": 15, "the rest": 13}, "states_at_the_fermi_level_per_eV_per_atom_of_its_element": {"Y 4d": 0.27, "Co 3d": 0.82, "Ir 5d": 0.44}}, "ground_state": {"method": "r²SCAN", "program": "our DFT code", "energy_above_hull_meV_per_atom": 7, "magnetic_order": "ferromagnetic"}, "notes_on_the_results": {"notes": ["Within 1.5 eV of the Fermi level the density of states, per eV and atom and averaged over about 0.1 eV, is highest (1.39) at the lower end of that range. Within 1.5 eV of the Fermi level it is lowest (0.48) at +0.30 eV."]}, "run_times": {"this_property": ["Our DFT code, r²SCAN single point with density of states (6 atoms, 9×9×9 k-mesh, 16×16×16 k-mesh for the density of states, spin-polarised): 49 s on 16 vCPUs (AMD EPYC)."]}}